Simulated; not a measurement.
{"formula": "SrPtCuSb2", "space_group": "P4/nmm", "property": "electric field gradients and quadrupole couplings", "method": {"name": "r²SCAN", "program": "dft", "known_error": "These runs use's own PAW data, which differ from the ground state's."}, "notes": ["The gradients are for atoms at rest. Vzz is the tensor's principal value of largest size. A coupling is the size of eQVzz/h, for the isotope's tabulated quadrupole moment Q (Stone, IAEA, INDC(NDS)-0833, 2021). A site's number counts its element's sites in the structure's order.", "Spin–orbit coupling is left out, which can move the gradients at and beside Pt and Sb. In our tests it moved some heavy elements' by next to nothing, and Bi's in Bi₂Se₃ by over half.", "We haven't compared a gradient at Pt with measurement, so the known error doesn't cover it."], "caution": "Some of these results are doubtful; see the notes after them.", "structure": {"origin_choice": 2, "cell": {"a": 4.611, "c": 10.845}, "sites": [["Sr", "2c", 0.25, 0.25, 0.242], ["Pt", "2c", 0.25, 0.25, 0.6273], ["Cu", "2a", 0.75, 0.25, 0], ["Sb", "2b", 0.75, 0.25, 0.5], ["Sb", "2c", 0.25, 0.25, 0.873]], "relaxed_in": "r²SCAN", "starting_structure": "a calculated one from the Open Quantum Materials Database"}, "values": {"sites": {"Sr": {"Vzz_1e21_V_per_m2": 2.7, "asymmetry": 0.0, "isotope": "87Sr", "quadrupole_coupling_size_MHz": 19.9, "highest_NQR_line_MHz": 3.32}, "Pt": {"Vzz_1e21_V_per_m2": -11.3, "asymmetry": 0.0, "Vzz_axis": "along c (towards a neighbouring Sb)"}, "Cu": {"Vzz_1e21_V_per_m2": -0.84, "asymmetry": 0.0, "isotope": "63Cu", "quadrupole_coupling_size_MHz": 4.46, "highest_NQR_line_MHz": 2.23}, "Sb1": {"Vzz_1e21_V_per_m2": -18.2, "asymmetry": 0.0, "isotope": "121Sb", "quadrupole_coupling_size_MHz": 239, "highest_NQR_line_MHz": 71.8}, "Sb2": {"Vzz_1e21_V_per_m2": 2.23, "asymmetry": 0.0, "isotope": "121Sb", "quadrupole_coupling_size_MHz": 29.3, "highest_NQR_line_MHz": 8.78}}}, "ground_state": {"method": "r²SCAN", "program": "dft", "energy_above_hull_meV_per_atom": 36, "magnetic_order": "none"}, "notes_on_the_results": {"notes": ["By Löwdin's projections in the DFT code, Pt's d orbitals hold 9.09 electrons, and dxy + dx²−y² − (dxz + dyz)/2 − dz² is −0.03, with z along the axis of Vzz. These counts move charge from anions to cations, so they compare only between sites with like neighbours, and to about 0.03 electron. A positive imbalance makes Vzz more positive, but uneven p orbitals, which aren't counted, often outweigh it.", "The gradient at Pt is what is left of large parts that cancel.", "At Sr, Cu, Sb1 and Sb2, a coarser mesh of k-points may change the gradient by up to a quarter, or by 0.04 × 10²¹ V/m² where it is small."]}, "run_times": {"this_property": ["r²SCAN single point with electric field gradients (10 atoms, 1,690 k-points): 2.5 min on 4 vCPUs (Intel Xeon).", "r²SCAN single point with electric field gradients on a coarser k-mesh as a check (10 atoms, 784 k-points): 84 s on 4 vCPUs (Intel Xeon).", "r²SCAN single point (10 atoms, 384 k-points): 32 s on 4 vCPUs (AMD EPYC).", "Together these used 18 vCPU-minutes."]}}